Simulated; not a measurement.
{"formula": "TaNiSe3", "space_group": "P2_1/m", "property": "plasma frequency and Fermi velocity", "method": {"name": "r²SCAN+rVV10", "program": "The DFT code and BoltzTraP2 26.3.1", "known_error": "In our tests on 28 metals, its plasma frequencies missed the measured ones by 13% in the median and were mostly too high, most of all in the magnets Fe and FeSn, at 1.7 and 2.6 times the measured."}, "notes": ["BoltzTraP2 interpolated the bands from 272 irreducible k-points. The sums over the Fermi surface are at 300 K, without spin–orbit coupling. The plasma frequency is Drude's, unscreened. All electrons are taken to have one mean free path λ, which isn't calculated. Correlations that make electrons heavier are left out."], "values": {"plasma_frequency_eV": 2.2, "rms_fermi_velocity_1e5_m_per_s": 3.17, "resistivity_times_mean_free_path_1e-16_ohm_m2": 32.8, "lowest_plasma_frequency_eV": 1.39, "highest_plasma_frequency_eV": 3.0, "resistivity_times_mean_free_path_along_best_axis_1e-16_ohm_m2": 18.1, "resistivity_times_mean_free_path_along_worst_axis_1e-16_ohm_m2": 76.3}, "structure": {"cell": {"a": 6.042, "b": 3.467, "c": 10.364, "beta": 98.45}, "sites": [["Ni", "2e", 0.1775, 0.25, 0.2588], ["Ta", "2e", 0.5077, 0.25, 0.8093], ["Se", "2e", 0.2637, 0.25, 0.0431], ["Se", "2e", 0.6817, 0.25, 0.6093], ["Se", "2e", 0.7941, 0.25, 0.2701]], "relaxed_in": "r²SCAN+rVV10", "starting_structure": "a calculated one from the Alexandria database"}, "ground_state": {"method": "r²SCAN+rVV10", "program": "dft", "energy_above_hull_meV_per_atom": 106, "magnetic_order": "none"}, "notes_on_the_results": {"notes": ["The plasma frequency is 3.00 eV along b, 1.90 at 14° from a and 1.39 at 14° from the normal to the ab plane, with a root mean square of 2.20. On their own k-mesh, these sums have 0.40 states per eV and atom at the Fermi level.", "The resistivity times λ is 18.1 × 10⁻¹⁶ Ω m² along b, 43.2 at 14° from a and 76.3 at 14° from the normal to the ab plane, with a harmonic mean of 32.8."]}, "run_times": {"this_property": ["r²SCAN+rVV10 single point with band energies, 3 runs (10 atoms, 210 k-points): from 13 s (bands at 272 k-points) to 19 s (bands at 320 k-points) on 16 vCPUs (Intel Xeon), summing to 47 s.", "BoltzTraP2, band interpolation and Boltzmann transport, 2 runs (10 atoms, 7 bands): 2 s (104 irreducible k-points) and 2 s (272 irreducible k-points) on 4 vCPUs (AMD EPYC).", "Together these used 13 vCPU-minutes."]}}